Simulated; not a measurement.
{"formula": "CaAu4Al3", "space_group": "P4/mmm", "property": "relaxed structure and formation energy", "method": {"name": "r²SCAN", "program": "our DFT code", "known_error": "On alloys and other crystals with few anions or none in our tests, it missed measured formation enthalpies by 0.05 eV per atom and volumes by 1.5% on average. Its competing phases and elements may have used any of our builds. Put on one zero, their energies agreed within 0.13 meV per atom in nine of ten, but about one magnetic run in fifty ended in another state."}, "notes": ["A learned potential took the relaxation's first steps, and DFT finished it. No distortion of lower symmetry was looked for, except any that an order of spins or orbitals brings, so the crystal may be unstable against one.", "The values with spin–orbit coupling rest on a further run, with no atom moved. All the others leave it out. In our tests on six compounds, our DFT code and VASP differed by 0.01 eV per atom on average in the coupling's effect on the formation energy.", "The hull is built from a list of measured and predicted phases of these elements, in the same method. Most of those were relaxed by a learned potential and then loosely by DFT, which in a few left the potential's cell as it was.", "In our tests the cohesive energies of 22 transition metals missed by 0.4 eV per atom on average, and a compound carries its elements' errors in proportion.", "The states at the Fermi level are averaged over about 0.1 eV.", "A label such as Al1 counts that element's sites, in the structure's order.", "The formation energy is relative to fcc Ca, fcc Au and fcc Al.", "Our list of phases has no other structure of this formula, so none was compared."], "values": {"formation_energy_eV_per_atom": -0.503, "energy_above_hull_meV_per_atom": 111, "cohesive_energy_eV_per_atom": 3.82, "band_gap_eV": 0.0, "states_at_fermi_level_per_eV_per_atom": 0.34, "unenhanced_sommerfeld_coefficient_mJ_per_K2_per_mol_of_atoms": 0.81, "density_g_per_cm3": 9.61, "volume_Å3_per_atom": 19.63, "magnetic_order": "none", "formation_energy_with_spin_orbit_eV_per_atom": -0.521, "band_gap_with_spin_orbit_eV": 0.0, "states_at_fermi_level_with_spin_orbit_per_eV_per_atom": 0.35, "dimensions_of_bonding": 3, "is_polar": false, "nearest_neighbours_Å": {"Au–Al": 2.55, "Ca–Al": 3.37}, "neighbours": {"Ca": "8 Al at 3.37 Å and 8 Au at 3.40 Å", "Au": "4 Al (2 at 2.55 and 2 at 2.64 Å), 5 Au (1 at 2.94 and 4 at 3.11 Å) and 2 Ca at 3.40 Å", "Al1": "8 Au at 2.64 Å [cube]", "Al2": "4 Au at 2.55 Å, 1 Al at 2.60 Å and 4 Ca at 3.37 Å"}, "lowest_mixture_of_other_formulas": [{"formula": "Ca2Au6Al3", "space_group": "R-3c", "share_of_atoms": 0.573, "formation_energy_eV_per_atom": -0.683, "structure_is_from": "OQMD"}, {"formula": "AuAl2", "space_group": "Fm-3m", "share_of_atoms": 0.281, "formation_energy_eV_per_atom": -0.483, "structure_is_from": "the Materials Project"}, {"formula": "Ca2Au9Al3", "space_group": "C2/c", "share_of_atoms": 0.146, "formation_energy_eV_per_atom": -0.598, "structure_is_from": "Alexandria"}], "energy_above_that_mixture_meV_per_atom": 111}, "structure": {"cell": {"a": 4.396, "c": 8.127}, "sites": [["Ca", "1a", 0, 0, 0], ["Au", "4i", 0, 0.5, 0.3189], ["Al", "1b", 0, 0, 0.5], ["Al", "2h", 0.5, 0.5, 0.1599]], "relaxed_in": "r²SCAN", "before_relaxation": {"source": "a calculated one from the Alexandria database", "space_group": "P4/mmm", "cell": {"a": 4.451, "c": 8.127}, "sites": [["Ca", "1a", 0, 0, 0], ["Au", "4i", 0, 0.5, 0.3169], ["Al", "1b", 0, 0, 0.5], ["Al", "2h", 0.5, 0.5, 0.1589]]}}, "notes_on_the_results": {"notes": ["No lower state came from starting with parallel spins."]}, "run_times": {"relaxation_and_ground_state": ["The learned potential PET-MAD, first guess at the structure, which DFT may not use (8 atoms): 18 s on 4 vCPUs (AMD EPYC).", "Our DFT code, r²SCAN single point, 5 runs (8 atoms): from 7 s (192 k-points, light settings) to 15 s (192 k-points, spin-polarised, light settings) on 4 vCPUs (Intel Xeon), summing to 65 s.", "Our DFT code, r²SCAN relaxation (8 atoms, 294 k-points, 4 steps): 19 s on 4 vCPUs (Intel Xeon).", "Our DFT code, r²SCAN relaxation (8 atoms, 576 k-points, 5 steps): 6 s on 16 vCPUs (AMD EPYC).", "Our DFT code, r²SCAN single point with band energies (8 atoms, 294 k-points, bands at 148 k-points): 19 s on 4 vCPUs (Intel Xeon).", "Our DFT code, r²SCAN single point with density of states (8 atoms, 128 k-points, 1,024-point k-mesh for the density of states): 20 s on 4 vCPUs (Intel Xeon).", "Our DFT code, r²SCAN+SOC single point with density of states (8 atoms, 128 k-points, 1,024-point k-mesh for the density of states): 23 s on 16 vCPUs (Intel Xeon).", "Together these used 17 vCPU-minutes."]}}